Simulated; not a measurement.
{"formula": "Nb2SnC", "space_group": "P6_3/mmc", "property": "surface energy and work function", "of": {"face": "(1 0 -1 1)", "terminations": ["Sn, with Nb at 0.46 Å and C at 1.15 Å beneath it as cut", "Nb, with C at 1.15 Å beneath it as cut"]}, "method": {"name": "r²SCAN on a slab", "program": "dft", "known_error": "In our r²SCAN tests, work functions were 0.2 eV too low on average and up to 0.7 (37 faces of 16 crystals), and five elements' mean surface energies within 21% of measurement; compounds' are untested."}, "notes": ["The surface stress is rough: in our test on one face of a metal, it went from 0.8 to 1.9 N/m with the mesh and the thickness.", "The cut isn't flat, but goes round some atoms.", "The cut breaks 26.1 Nb–Nb (2.95 to 3.26 Å), 10.9 Nb–Sn (2.98 Å), 8.7 Nb–C (2.20 Å) and 8.7 Sn–Sn (3.26 Å) bonds per nm², for the two new faces together.", "The slab's two sides differ, so its energy and stress are their means, and any pair of numbers is in the order of the terminations.", "The slab is bare and stoichiometric. A learned potential (PET-OMat) chose its cut and starting positions, from which r²SCAN relaxed it, with its middle held. A reconstruction may have been missed, and no other thickness was tried.", "The values leave out spin–orbit coupling."], "structure": {"cell": {"a": 3.265, "c": 13.789}, "sites": [["Nb", "4f", "1/3", "2/3", 0.5824], ["Sn", "2c", "1/3", "2/3", 0.25], ["C", "2a", 0, 0, 0]], "relaxed_in": "r²SCAN", "starting_structure": "a calculated one from the Materials Project", "slab": {"atoms": 32, "thickness_A": 11.1, "surface_cell": {"a": 3.26, "b": 14.17, "gamma": 83.4}}}, "values": {"mean_surface_energy_J_per_m2": 1.78, "work_function_eV": [3.8, 3.57], "mean_tensile_surface_stress_averaged_over_directions_N_per_m": 2.5, "outer_atoms_move_out_from_slab_middle_A": [{"Sn": -0.01}, {"Nb": -0.34}]}, "ground_state": {"method": "r²SCAN", "program": "dft", "energy_above_hull_meV_per_atom": 0, "magnetic_order": "none"}, "run_times": {"this_property": ["The learned potential PET-OMat, first guess at the structure, which DFT may not use (8 atoms): 10 s on 4 vCPUs (Intel Xeon).", "The learned potential PET-OMat, screening and relaxations of candidate slabs, 3 runs (at most 112 atoms): from 43 s (1 face) to 2.3 min (13 faces) on 16 vCPUs, summing to 3.9 min.", "r²SCAN relaxation in a fixed cell (8 atoms, 144 k-points, cell with vacuum, 5 steps): 23 s on 4 vCPUs (AMD EPYC).", "r²SCAN relaxation in a fixed cell, 2 runs (32 atoms, 36 k-points, cell with vacuum): 39 s (6 steps) and 2.4 min (7 steps) on 16 vCPUs (AMD EPYC).", "r²SCAN single point, 4 runs (8 atoms): from 6 s (1,445 k-points) to 1.9 min (1,632 k-points) on 4 vCPUs, summing to 3.2 min.", "r²SCAN single point, 2 runs (32 atoms, 68 k-points, cell with vacuum): 38 s to 2.2 min each on 16 vCPUs (AMD EPYC).", "Together these used 2.9 vCPU-hours.", "These runs were for 3 cuts of its faces together."]}}